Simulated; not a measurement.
{"formula": "HgAsBr", "space_group": "P2_1/m", "property": "Bader charges", "method": {"name": "r²SCAN+rVV10, with Bader's analysis of the density", "program": "our DFT code", "known_error": "In our tests on over 100 crystals, our DFT code's and VASP's mean charges of an element differed by 0.01 e in the median, and by about 0.3 e at most, in perchlorates, where our DFT code's match a calculation with all the electrons."}, "notes": ["A Bader charge is not an oxidation state: in a salt it's usually smaller, and in an alloy it also counts how the atoms share the space.", "Our own script averages the atoms' charges, and gives any maximum of the density on a bond between two like atoms of a non-metal or metalloid to those atoms.", "The values leave out spin–orbit coupling.", "The remaining notes are on the crystal's structure and ground state.", "The gap in r²SCAN+rVV10 is typically 20 to 30% too narrow, by our tests."], "values": {"mean_charges_e": {"Hg": 0.37, "As": 0.09, "Br": -0.46}, "mean_basin_volumes_Å3": {"Hg": 26.1, "As": 29.4, "Br": 33.0}}, "structure": {"cell": {"a": 6.418, "b": 3.667, "c": 7.798, "beta": 101.4}, "sites": [["Hg", "2e", 0.2128, 0.25, 0.3376], ["As", "2e", 0.1335, 0.25, 0.0079], ["Br", "2e", 0.7222, 0.25, 0.3912]], "relaxed_in": "r²SCAN+rVV10", "starting_structure": "a calculated one from the Alexandria database"}, "ground_state": {"method": "r²SCAN+rVV10", "program": "our DFT code", "energy_above_hull_meV_per_atom": 60, "magnetic_order": "none"}, "run_times": {"this_property": ["Our DFT code, r²SCAN+rVV10 single point with Bader charges (6 atoms, 200 k-points): 25 s on 4 vCPUs (Intel Xeon)."]}}